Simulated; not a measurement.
{"title": "Si(SiH₃)₄(g) → Si(SiH₃)₃* + SiH₃*, at the two atoms of one dimer (bare Ge and bare Ge) on otherwise H-covered Ge(001)-2×1", "sort": "dissociative adsorption", "process": "epitaxy on Ge from the vapour, or its doping, pretreatment or contamination", "equation": "Si(SiH₃)₄(g) → Si(SiH₃)₃* + SiH₃*", "surface": "H-covered Ge(001)-2×1: rows of dimers, eight to a cell. Each dangling bond bears H, except at the reacting site. The site is the two atoms of one dimer (Ge and Ge), which are bare. What it costs to uncover a site isn't counted. In the equation, * marks a group on the surface.", "molecules": ["neopentasilane"], "series": [{"series": "dissociative adsorption, as the reaction changes (crystal: Ge; face: (001)-2×1; cover of the other sites: H; at the two atoms of one dimer (bare Ge and bare Ge))", "what_changes": "the reaction", "here": "Si(SiH₃)₄(g) → Si(SiH₃)₃* + SiH₃*"}, {"series": "dissociative adsorption, as the crystal changes (reaction: Si(SiH₃)₄(g) → Si(SiH₃)₃* + SiH₃*; face: (001)-2×1; cover of the other sites: H; site: the two atoms of one dimer)", "what_changes": "the crystal", "here": "Ge, at the two atoms of one dimer (bare Ge and bare Ge)"}, {"series": "dissociative adsorption, as the face changes (reaction: Si(SiH₃)₄(g) → Si(SiH₃)₃* + SiH₃*; crystal: Ge; cover of the other sites: H)", "what_changes": "the face", "here": "(001)-2×1, at the two atoms of one dimer (bare Ge and bare Ge)"}], "method": {"slab": "The slab has 7 atomic layers, and was built at the bulk's r²SCAN+rVV10 lattice constants. Its lowest two layers are held, as is the underside's ending of H. The top's reconstruction and cover were chosen, and weren't tested against others. For this record DFT relaxed all but the 64 held atoms of the slab's 158 (Ge₁₁₂H₄₆), in a periodic cell of 16.00 by 16.00 Å at 90° (2.56 nm²) that is 30 Å high.", "dft": "Plane-wave PAW DFT in our DFT code, with a cutoff of 510 eV (around which the plane waves fade out), the single k-point (0.25, 0.25), Gaussian smearing of 0.02 eV and a dipole correction. Each gas is one molecule in a box, at the same cutoff. Structures were converged on r²SCAN+rVV10's own forces, to 0.03 eV/Å unless a doubt says otherwise, by our optimiser, in which a learned potential only chooses the next point. Each energy is then a single point with a search for lower electronic states, magnetic ones included. The values in HSE06-D3(BJ), rev-vdW-DF2 and RPBE are such single points on r²SCAN+rVV10's structures, and not those methods' own minima or saddles. RPBE has no dispersion term, so can put a state that dispersion binds, as it does a large adsorbed molecule, far too high.", "search": "Paths were searched with the potential PET-MAD (PET-MAD-S 1.6, learned from r²SCAN without spin), with D3(BJ) added. From 2 choices of reacting atoms it relaxed 112 poses with the bonds half made, tried to climb from 16 of them to saddles, and drove the bonds from 10 other starts, and found 14 paths, repeats included. 5 of the lowest paths were then tried in DFT. The record gives one that runs downhill from the gas if there is one, and otherwise the lowest, preferring those without side reactions. Each saddle has a negative curvature in DFT, and was followed down on both sides. A lower path, or another reaction altogether, may exist. Any barrier between the gas and the path's start wasn't searched for in DFT.", "clusters": "A value “on a cluster” is the slab's in HSE06-D3(BJ), plus the named method's less HSE06-D3(BJ)'s on H24Ge9Si5, which is cut from each structure around the reacting atoms, with H on its 12 cut bonds. A gas is its own cluster. Those runs are our DFT code's, all-electron and scalar-relativistic, with the functionals in x2c-TZVPPall with added diffuse functions, and with no counterpoise correction. Whatever the cluster leaves out, such as most of a molecule's binding by dispersion, stays the hybrid's. As a test of the cut, the change from r²SCAN+rVV10 to HSE06-D3(BJ) in the barrier differs by 0.03 eV between cluster and slab, or 4% of that value.", "zero_point_terms": "They are harmonic, from the vibrations of 14 atoms at and around the reacting bonds, with all the others held. Each is for r²SCAN+rVV10's own states, and needn't suit a method whose value is between others. None is given for a value whose free molecule isn't wholly among those atoms.", "warnings": "The optimiser's points go through the program's interface for dynamics, which can warn of a trajectory's energy whenever the search jumps to an unrelated structure. A real change of electronic state at a given structure shows against its single point, and is then listed as a doubt."}, "known_errors": ["This sort of step missed our check against measurements. Against 3 measured activation energies of hydrides' and HCl's sticking on Si(001) and Ge(001), with zero-point terms added and the lowest of our mechanisms for each, r²SCAN+rVV10 was off by 0.33 eV on average (98% of their mean size), and too low in each. On the same structures the error was 0.26 eV (77%) in HSE06-D3(BJ), 0.21 eV (62%) in rev-vdW-DF2, 0.19 eV (57%) in RPBE. An apparent activation energy of sticking is only a rough measure of the saddle's energy from the gas.", "In 94 random steps of this kind, a second search with two to four times the tries found a path more than 0.1 eV lower, or one with no barrier, in 6, where barriers averaged 1.0 eV. Six slower ones hadn't ended, and neither search can find a mechanism that wasn't among its routes.", "On our structures, mostly of non-metals, VASP's single points repeated 133 of r²SCAN+rVV10's barriers to 0.008 eV on average (1% of their mean size), and 159 reaction energies to 0.012 eV (1%). A finer k-mesh moved such values by under 0.01 eV on average (under 1%), and by 0.17 eV at most.", "Energies are electronic ones, extrapolated to no smearing, with no zero-point, thermal or entropy terms and no spin–orbit coupling. They hold for this slab and coverage, and the slab's size wasn't varied for this case."], "doubts": ["Some of these results are doubtful; see the notes after them."], "reacting_bonds": {"site_and_mechanism": "Si(SiH₃)₃ goes to a surface Ge atom and SiH₃ to the other", "bonds_to_form": ["Si159–Ge11", "Si160–Ge12"], "bonds_to_break": ["Si159–Si160"]}, "outcome": "One saddle was found on the path.", "values": [{"quantity": "barrier", "definition": "The energy of the saddle less that of the adsorbed complex. The path itself starts 0.03 eV above the latter, and no barrier between those two was calculated.", "eV": {"r²SCAN+rVV10": 0.82, "HSE06-D3(BJ)": 0.8, "rev-vdW-DF2": 0.91, "RPBE": 1.44, "ωB97M-V on a cluster": 1.11}, "agreement": "The slab's 3 methods with dispersion span 0.11 eV, or 13% of r²SCAN+rVV10's value.", "zero_point_term_to_add_eV": {"r²SCAN+rVV10": -0.01}}, {"quantity": "saddle's energy from the gas", "definition": "The energy of the saddle less that of the reactants apart. It's negative where the saddle lies below the gas's level.", "eV": {"r²SCAN+rVV10": 0.21, "HSE06-D3(BJ)": -0.06, "rev-vdW-DF2": 0.32, "RPBE": 1.69, "ωB97M-V on a cluster": 0.31}, "agreement": "The slab's 3 methods with dispersion disagree on the sign, and span 0.38 eV, or 181% of r²SCAN+rVV10's value. RPBE, without dispersion, has the same sign as r²SCAN+rVV10."}, {"quantity": "reverse barrier", "definition": "The energy of the saddle less that of the path's end.", "eV": {"r²SCAN+rVV10": 2.49, "HSE06-D3(BJ)": 2.6, "rev-vdW-DF2": 2.2, "RPBE": 2.23, "ωB97M-V on a cluster": 2.91}, "agreement": "The slab's 3 methods with dispersion span 0.40 eV, or 16% of r²SCAN+rVV10's value.", "zero_point_term_to_add_eV": {"r²SCAN+rVV10": -0.03}}, {"quantity": "largest rise", "definition": "Each method's own largest rise from one state to a later one, between the reactants and the products, among the states that it calculated. In r²SCAN+rVV10 it's from the adsorbed complex to the saddle.", "eV": {"r²SCAN+rVV10": 0.82, "HSE06-D3(BJ)": 0.8, "rev-vdW-DF2": 0.91, "RPBE": 1.69, "ωB97M-V on a cluster": 1.11}, "agreement": "The slab's 3 methods with dispersion span 0.11 eV, or 13% of r²SCAN+rVV10's value.", "zero_point_term_to_add_eV": {"r²SCAN+rVV10": -0.01}}, {"quantity": "adsorption energy", "definition": "The energy of the adsorbed complex less that of the reactants apart. It's negative where the gas binds, before it reacts. Only places near the reacting sites were searched.", "eV": {"r²SCAN+rVV10": -0.61, "HSE06-D3(BJ)": -0.86, "rev-vdW-DF2": -0.59, "RPBE": 0.25, "ωB97M-V on a cluster": -0.8}, "agreement": "The slab's 3 methods with dispersion agree on the sign, and span 0.27 eV, or 44% of r²SCAN+rVV10's value. RPBE, without dispersion, has the opposite sign to r²SCAN+rVV10."}, {"quantity": "reaction energy", "definition": "The energy of the path's end less that of the reactants apart. It's negative where the step releases energy. The product is the minimum in which this path ends, and may not be the lowest.", "eV": {"r²SCAN+rVV10": -2.28, "HSE06-D3(BJ)": -2.66, "rev-vdW-DF2": -1.88, "RPBE": -0.55, "ωB97M-V on a cluster": -2.6}, "agreement": "The slab's 3 methods with dispersion agree on the sign, and span 0.78 eV, or 34% of r²SCAN+rVV10's value. RPBE, without dispersion, has the same sign as r²SCAN+rVV10."}, {"quantity": "reaction energy to the lowest product found", "definition": "The same equation's energy, to the lowest product of a separate search over sites and conformers, which a learned potential proposed and DFT relaxed. No path to that product was calculated. This case's series take this value. Its route or site, before it relaxed: Si(SiH₃)₃ goes to a surface Ge atom and SiH₃ to the other. In it Ge11 is bonded to Si160, Ge27, Ge23 and Ge12; Ge12 is bonded to Si159, Ge28, Ge24 and Ge11; Si159 is bonded to Si164, Si168, Si172 and Ge12; Si160 is bonded to H163, H162, H161 and Ge11.", "eV": {"r²SCAN+rVV10": -2.36, "HSE06-D3(BJ)": -2.76, "rev-vdW-DF2": -1.98, "RPBE": -0.66}, "agreement": "The slab's 3 methods with dispersion agree on the sign, and span 0.78 eV, or 33% of r²SCAN+rVV10's value. RPBE, without dispersion, has the same sign as r²SCAN+rVV10."}], "rate_constants": {"about": "log₁₀ of rates in s⁻¹ over one saddle at one site, by harmonic transition-state theory. Each takes its method's energies, and r²SCAN+rVV10's quantum vibrations of the atoms that the zero-point terms cover, with those under 50 cm⁻¹ raised to that. The spread is that of the methods with dispersion. It isn't the whole error, since tunnelling, other paths, anharmonic motion and the other atoms' entropy are left out. None is given where a barrier is too low for the theory, or from a molecule that the method binds by under 3kT. They haven't been checked against measurements, and aren't rates of growth or etching.", "tables": [{"of": "From the adsorbed complex over the saddle. The molecule can desorb instead, so this doesn't rank gases by how readily they react.", "rates": [{"celsius": 300, "log10_per_second": {"r²SCAN+rVV10": 4.9, "HSE06-D3(BJ)": 5.1, "rev-vdW-DF2": 4.2, "RPBE": null, "ωB97M-V on a cluster": 2.4}, "spread_in_decades": 2.7}, {"celsius": 400, "log10_per_second": {"r²SCAN+rVV10": 6.0, "HSE06-D3(BJ)": 6.2, "rev-vdW-DF2": 5.4, "RPBE": null, "ωB97M-V on a cluster": 3.8}, "spread_in_decades": 2.4}, {"celsius": 500, "log10_per_second": {"r²SCAN+rVV10": 6.8, "HSE06-D3(BJ)": 6.9, "rev-vdW-DF2": 6.2, "RPBE": null, "ωB97M-V on a cluster": 4.9}, "spread_in_decades": 2.0}]}, {"of": "Backwards from the path's end over the saddle.", "rates": [{"celsius": 300, "log10_per_second": {"r²SCAN+rVV10": -8.9, "HSE06-D3(BJ)": -9.8, "rev-vdW-DF2": -6.3, "RPBE": -6.6, "ωB97M-V on a cluster": -12.6}, "spread_in_decades": 6.3}, {"celsius": 400, "log10_per_second": {"r²SCAN+rVV10": -5.7, "HSE06-D3(BJ)": -6.4, "rev-vdW-DF2": -3.5, "RPBE": -3.7, "ωB97M-V on a cluster": -8.8}, "spread_in_decades": 5.3}, {"celsius": 500, "log10_per_second": {"r²SCAN+rVV10": -3.2, "HSE06-D3(BJ)": -3.9, "rev-vdW-DF2": -1.3, "RPBE": -1.6, "ωB97M-V on a cluster": -6.0}, "spread_in_decades": 4.7}]}]}, "states": {"about": "All of these are r²SCAN+rVV10's, unless a key names another method. An atom's number is its place in the cell, and a bonded neighbour is any atom within about 1.3 times the sum of the covalent radii, which at a saddle can be a mere contact. Energies count from the surface before the step, with any arriving gas far away. An imaginary wavenumber is from DFT's curvature along a direction that the optimiser's model gave, so its size is a lower limit. Stiff vibrations are the harmonic ones above 1300 cm⁻¹, of the atoms around the reacting bonds alone. Bader's charges are left out where their basins were doubtful, and on a slab with covalent bonds between like atoms, where their signs can mislead. Löwdin's are on another scale, and are too positive by the electrons that their orbitals miss, as their mean shows. A slab's gap and edges are those of the whole thin slab at its k-points, surface states and underside included, so they aren't the material's own. Those points omit Γ, so they can overstate even the slab's gap, and serve only to compare states. Where a molecule has no bound empty level, its LUMO is a state of its box. The dipole is the whole cell's, and is positive where its positive end is on top.", "in_order": [{"state": "the surface before the step", "is": "a minimum", "bonded_neighbours_Å": {"Ge11": "Ge23 2.44, Ge27 2.44, Ge12 2.50", "Ge12": "Ge11 2.50, Ge28 2.52, Ge24 2.52"}, "loewdin_charges_e": {"Ge11": 0.21, "Ge12": -0.1, "mean of all atoms": 0.03}, "gap_eV": {"r²SCAN+rVV10": 1.12, "HSE06-D3(BJ)": 1.5}, "band_edges_from_the_vacuum_eV": {"r²SCAN+rVV10": {"highest_filled": -5.08, "lowest_empty": -3.97}, "HSE06-D3(BJ)": {"highest_filled": -5.24, "lowest_empty": -3.74}}, "dipole_e_Å": 0.15}, {"state": "the arriving gas", "is": "a molecule of Si₅H₁₂", "lengths_Å": {"Si159–Si160": 2.34}, "stiff_vibrations_per_cm": [2206, 2215, 2215], "bonded_neighbours_Å": {"Si159": "Si168 2.34, Si172 2.34, Si164 2.34, Si160 2.34", "Si160": "H162 1.49, H163 1.49, H161 1.49, Si159 2.34"}, "loewdin_charges_e": {"Si159": -0.07, "Si160": 0.41, "mean of all atoms": 0.05}, "homo_lumo_gap_eV": {"r²SCAN+rVV10": 6.25, "HSE06-D3(BJ)": 6.84}}, {"state": "the adsorbed complex", "is": "a minimum off the path, the lowest that was found with the gas whole, which may lie at another site", "energy_eV": -0.61, "lengths_Å": {"Si159–Si160": 2.34, "H174–Ge12": 1.96, "Si172–Ge12": 3.12}, "stiff_vibrations_per_cm": [2206, 2217, 2224], "bonded_neighbours_Å": {"Ge12": "H174 1.96, Ge28 2.45, Ge24 2.45, Ge11 2.56", "Si159": "Si172 2.33, Si164 2.34, Si168 2.34, Si160 2.34", "Si160": "H162 1.48, H163 1.48, H161 1.49, Si159 2.34", "Si172": "H175 1.48, H173 1.48, H174 1.55, Si159 2.33", "H174": "Si172 1.55, Ge12 1.96"}, "loewdin_charges_e": {"Ge12": 0.19, "Si159": -0.06, "Si160": 0.42, "Si172": 0.46, "H174": -0.07, "mean of all atoms": 0.03}, "gap_eV": {"r²SCAN+rVV10": 1.45, "HSE06-D3(BJ)": 1.84}, "dipole_e_Å": 0.54, "other_bonds_since_the_reactants": "Ge12–H174 formed"}, {"state": "the path's start", "is": "a minimum", "energy_eV": -0.58, "lengths_Å": {"Si159–Ge11": 4.46, "Si160–Ge12": 3.84, "Si159–Si160": 2.34}, "other_bonds_since_the_reactants": "Ge11–H174 formed"}, {"state": "the saddle", "is": "a saddle", "energy_eV": 0.21, "lengths_Å": {"Si159–Ge11": 2.55, "Si160–Ge12": 3.03, "Si159–Si160": 2.5}, "angles_deg": {"Si160–Si159–Ge11": 96, "Si159–Si160–Ge12": 77}, "imaginary_wavenumber_per_cm": 181, "stiff_vibrations_per_cm": [2148, 2204, 2214], "bonded_neighbours_Å": {"Ge11": "Ge27 2.46, Ge23 2.47, Ge12 2.56, Si159 2.55", "Ge12": "Ge24 2.50, Ge28 2.51, Ge11 2.56", "Si159": "Si164 2.34, Si168 2.38, Si172 2.43, Si160 2.50, Ge11 2.55", "Si160": "H163 1.48, H162 1.49, H161 1.49, Si159 2.50"}, "loewdin_charges_e": {"Ge11": 0.06, "Ge12": -0.09, "Si159": -0.1, "Si160": 0.43, "mean of all atoms": 0.03}, "gap_eV": {"r²SCAN+rVV10": 0.8, "HSE06-D3(BJ)": 1.1}, "dipole_e_Å": 0.32}, {"state": "the path's end", "is": "a minimum", "energy_eV": -2.28, "lengths_Å": {"Si159–Ge11": 2.39, "Si160–Ge12": 2.39, "Si159–Si160": 4.14}, "stiff_vibrations_per_cm": [2191, 2199, 2207], "bonded_neighbours_Å": {"Ge11": "Si159 2.39, Ge23 2.48, Ge27 2.48, Ge12 2.50", "Ge12": "Si160 2.39, Ge28 2.44, Ge24 2.44, Ge11 2.50", "Si159": "Si172 2.31, Si164 2.34, Si168 2.34, Ge11 2.39", "Si160": "H162 1.49, H163 1.49, H161 1.49, Ge12 2.39"}, "loewdin_charges_e": {"Ge11": 0.01, "Ge12": -0.04, "Si159": -0.03, "Si160": 0.42, "mean of all atoms": 0.03}, "gap_eV": {"r²SCAN+rVV10": 1.77, "HSE06-D3(BJ)": 2.16}, "dipole_e_Å": 0.22}]}, "structures": {"about": "Positions in Å of the reacting groups and the atoms that hold them, with the vacuum along +z. The slab is periodic in its plane, so two bonded atoms may be printed a cell apart. The minima and saddles are r²SCAN+rVV10's.", "the path's start": "Ge11 9.02 8.00 15.05; Ge12 11.47 7.99 15.77; Ge23 8.11 5.96 14.05; Ge24 11.88 6.10 14.14; Ge27 8.11 10.04 14.06; Ge28 11.88 9.89 14.15; Si159 9.22 8.04 19.51; Si160 10.47 9.94 18.92; H161 10.07 11.09 19.78; H162 11.93 9.69 19.08; H163 10.15 10.27 17.51; Si164 10.29 6.03 19.00; H165 9.71 4.94 19.83; H166 10.03 5.72 17.57; H167 11.75 6.11 19.24; Si168 8.49 8.12 21.73; H169 9.66 8.13 22.65; H170 7.69 9.35 21.96; H171 7.66 6.93 22.04; Si172 7.38 8.08 18.10; H173 6.60 9.34 18.06; H174 7.97 7.95 16.68; H175 6.46 6.91 18.21", "the saddle": "Ge11 8.88 8.02 15.27; Ge12 11.41 7.96 15.65; Ge23 8.09 6.00 14.10; Ge24 11.93 6.06 14.11; Ge27 8.11 10.02 14.07; Ge28 11.91 9.90 14.15; Si159 8.67 8.08 17.82; Si160 10.74 9.43 18.22; H161 10.05 10.67 18.69; H162 11.22 8.66 19.40; H163 11.92 9.99 17.52; Si164 9.18 6.02 18.81; H165 7.96 5.18 18.95; H166 10.22 5.27 18.06; H167 9.70 6.33 20.17; Si168 7.80 9.14 19.77; H169 8.92 9.57 20.63; H170 6.97 10.31 19.39; H171 6.97 8.15 20.50; Si172 6.33 8.05 17.20; H173 6.02 9.33 16.50; H174 6.04 6.88 16.33; H175 5.51 7.95 18.44", "the path's end": "Ge11 8.87 8.00 15.42; Ge12 11.37 8.00 15.32; Ge23 8.14 6.02 14.12; Ge24 11.90 5.99 14.03; Ge27 8.14 9.98 14.12; Ge28 11.90 10.01 14.03; Si159 8.37 8.00 17.76; Si160 12.49 7.99 17.42; H161 11.56 8.09 18.58; H162 13.27 6.73 17.56; H163 13.43 9.14 17.48; Si164 9.23 6.11 18.84; H165 8.18 5.08 19.04; H166 10.35 5.50 18.07; H167 9.76 6.52 20.17; Si168 9.17 9.92 18.84; H169 10.28 10.55 18.08; H170 8.09 10.92 19.01; H171 9.68 9.53 20.18; Si172 6.05 7.98 17.67; H173 5.66 9.20 16.92; H174 5.67 6.78 16.89; H175 5.34 7.97 18.97"}, "notes_on_the_results": {"doubts": ["Another proposed path, which might be lower, came to nothing in DFT. It reacted in another way first."]}, "run_times": ["relaxations with the learned potential PET-MAD and D3(BJ) (158 atoms): 27 s on 8 vCPUs (Intel Xeon).", "search for the step's paths with the learned potential PET-MAD and D3(BJ) (175 atoms): 3,825 s on 16 vCPUs (AMD EPYC).", "r²SCAN+rVV10 relaxation in our DFT code, with the learned potential PET-MAD choosing the steps, 7 runs (158 to 175 atoms): 123 to 2,540 s each on 16 vCPUs (AMD EPYC, Intel Xeon).", "r²SCAN+rVV10 single point in our DFT code, with a search for lower electronic states, 10 runs (158 to 175 atoms): 275 to 1,914 s each on 16 vCPUs (AMD EPYC, Intel Xeon).", "r²SCAN+rVV10 relaxation of a molecule in our DFT code, with the learned potential PET-MAD choosing the steps (17 atoms): 81 s on 8 vCPUs (Intel Xeon).", "r²SCAN+rVV10 single point of a molecule in our DFT code, with a search for lower electronic states (17 atoms): 62 s on 8 vCPUs (Intel Xeon).", "r²SCAN+rVV10 search for saddles and their ends in our DFT code, with the learned potential PET-MAD choosing the steps (175 atoms): 8,841 s on 16 vCPUs (AMD EPYC).", "search for the lowest product with the learned potential PET-MAD and D3(BJ) (175 atoms): 344 s on 16 vCPUs (Intel Xeon).", "rev-vdW-DF2 single point in our DFT code, with a search for lower electronic states, 2 runs (158 to 175 atoms): 218 to 422 s each on 16 vCPUs (AMD EPYC, AMD EPYC 9755).", "RPBE single point in our DFT code, with a search for lower electronic states, 2 runs (158 to 175 atoms): 180 to 400 s each on 16 vCPUs (AMD EPYC, AMD EPYC 9755).", "HSE06-D3(BJ) single point in our DFT code, with a search for lower electronic states, 2 runs (158 to 175 atoms): 42 to 45 s each on one H100.", "ωB97M-V single point in our DFT code, with a search for lower electronic states (175 atoms): 151 s on one H100.", "rev-vdW-DF2 single point of a molecule in our DFT code, with a search for lower electronic states (17 atoms): 40 s on 8 vCPUs (Intel Xeon).", "RPBE single point of a molecule in our DFT code, with a search for lower electronic states (17 atoms): 18 s on 8 vCPUs (Intel Xeon).", "HSE06-D3(BJ) single point of a molecule in our DFT code, with a search for lower electronic states (17 atoms): 49 s on 8 vCPUs (Intel Xeon).", "rev-vdW-DF2 single points on 3 structures in our DFT code, with a search for lower electronic states (175 atoms): 1,190 s on 16 vCPUs (Intel Xeon).", "RPBE single points on 3 structures in our DFT code, with a search for lower electronic states (175 atoms): 1,686 s on 16 vCPUs (Intel Xeon).", "HSE06-D3(BJ) single points on 3 structures in our DFT code, with a search for lower electronic states (175 atoms): 131 s on one H100.", "r²SCAN+rVV10 force constants by finite differences in our DFT code, 4 runs (158 to 175 atoms): 1,082 to 8,549 s each on 16 vCPUs (AMD EPYC, Intel Xeon 6975P-C, Intel Xeon Platinum 8259CL).", "r²SCAN+rVV10 force constants by finite differences in our DFT code (17 atoms): 520 s on 8 vCPUs (Intel Xeon).", "single points of a molecule or a capped cluster in HSE06-D3(BJ), ωB97M-V, r²SCAN+rVV10, in a triple-zeta basis, in our DFT code, 2 runs (17 to 21 atoms): 15 to 40 s each on 8 vCPUs (AMD EPYC, Intel Xeon).", "single points of a molecule or a capped cluster in HSE06-D3(BJ), ωB97M-V, r²SCAN+rVV10, in a triple-zeta basis, in our DFT code, 3 runs (38 atoms): 64 to 76 s each on 16 vCPUs (AMD EPYC, Intel Xeon)."]}